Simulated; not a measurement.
{"formula": "MgTe", "space_group": "P6_3mc", "property": "relaxed structure and formation energy", "method": {"name": "r²SCAN+rVV10", "program": "dft", "known_error": "On compounds with a large volume per atom in our tests, it missed measured formation enthalpies by 0.06 eV per atom and volumes by 1.7% on average. Its competing phases and elements may have used one too. Put on one zero, their energies agreed within 0.13 meV per atom in nine of ten, but about one magnetic run in fifty ended in another state."}, "notes": ["A learned potential took the relaxation's first steps, and DFT finished it. No distortion of lower symmetry was looked for, except any that an order of spins or orbitals brings, so the crystal may be unstable against one.", "The values with spin–orbit coupling rest on a further run, with no atom moved. All the others leave it out.", "The hull is built from a list of measured and predicted phases of these elements, in the same method. Most of those were relaxed by a learned potential and then loosely by DFT, which in a few left the potential's cell as it was.", "The formation energy is relative to hcp Mg and trigonal Te.", "The gap in r²SCAN+rVV10 is typically 20 to 30% too narrow, by our tests.", "With spin–orbit coupling a gap in r²SCAN+rVV10 is usually too narrow, so it needn't be nearer the real one than the gap without."], "structure": {"cell": {"a": 4.56, "c": 7.424}, "sites": [["Mg", "2b", "1/3", "2/3", 0], ["Te", "2b", "1/3", "2/3", 0.3762]], "relaxed_in": "r²SCAN+rVV10", "before_relaxation": {"source": "a measured one from the Crystallography Open Database", "space_group": "P6_3mc", "cell": {"a": 4.54, "c": 7.395}, "sites": [["Mg", "2b", "1/3", "2/3", 0], ["Te", "2b", "1/3", "2/3", 0.37]]}}, "values": {"formation_energy_eV_per_atom": -1.03, "energy_above_hull_meV_per_atom": 0, "cohesive_energy_eV_per_atom": 3.19, "band_gap_eV": 3.16, "gap_is_direct": true, "least_direct_gap_eV": 3.16, "density_g_per_cm3": 3.77, "volume_Å3_per_atom": 33.42, "magnetic_order": "none", "formation_energy_with_spin_orbit_eV_per_atom": -1.02, "band_gap_with_spin_orbit_eV": 2.9, "least_direct_gap_with_spin_orbit_eV": 2.9, "dimensions_of_bonding": 3, "is_polar": true, "nearest_neighbours_Å": {"Mg–Te": 2.79}, "neighbours": {"Mg": "4 Te at 2.79 Å [MgTe₄ tetrahedron]", "Te": "4 Mg at 2.79 Å"}, "lowest_mixture_of_other_formulas": [{"formula": "MgTe2", "space_group": "Pa-3", "share_of_atoms": 0.75, "formation_energy_eV_per_atom": -0.716, "structure_is_from": "the Materials Project"}, {"formula": "Mg", "share_of_atoms": 0.25}], "energy_above_that_mixture_meV_per_atom": -493}, "measured": ["Measured at an unlisted temperature: a = 4.540 Å and c = 7.395 Å (Klemm and Wahl, Zeitschrift für anorganische und allgemeine Chemie 266, 289, 1951; COD 1538744). The relaxed volume is 1.3% larger. In the measured cell, the relaxed fractional coordinates put every atom within 0.03 Å of its measured place.", "The measured enthalpy of formation is −1.08 eV per atom, taken here to be of the form with space group P6_3mc (quoted by Zhang et al., 2018).", "A measured enthalpy of formation is usually for about 298 K, and from the elements in their standard states. It includes zero-point motion and the heat that the compound and its elements take up from 0 K, which a calculated formation energy leaves out.", "Measured: band gap 3.49 eV (β, wurtzite, direct).", "Measured on MgTe (phase not stated): cohesive energy 132 kcal/mol, or 2.86 eV per atom (four-coordinate structure).", "Measured on MgTe (phase not stated): cohesive energy 571 kJ/mol, or 2.96 eV per atom (heats of formation).", "Measured on MgTe (phase not stated): cohesive energy 2.86 eV per atom (heats of formation).", "Measured: density 3.86 g/cm³ (wurtzite, calculated (X-ray) density).", "Measured: density 3.85 g/cm³ (wurtzite).", "Measured: formation enthalpy -209.3 kJ/mol (wurtzite, 298 K).", "Measured: formation enthalpy -208 kJ/mol (wurtzite (B4), 298 K).", "Measured: volume 32.42 Å³/atom (diffraction).", "Measured: volume 33.00 Å³/atom (diffraction)."], "notes_on_the_results": {"notes": ["Through its 4 Te, Mg shares corners with 12 Mg (Mg–Te–Mg 109 to 110°).", "Another structure of this formula, one from the Materials Project in space group F-43m, lies 1 meV per atom above the crystal, which counts as a tie, and has nearly the same volume.", "The relaxed crystal is itself among the listed phases, one from the Materials Project, and the Materials Project or the COD lists a sample in its space group.", "No moments survive from a start with parallel spins.", "The band gap is direct, at Γ."]}, "run_times": {"relaxation_and_ground_state": ["r²SCAN+rVV10 single point, 3 runs (4 atoms): from 4 s (75 k-points) to 5 s (320 k-points) on 4 vCPUs (Intel Xeon 6975P-C), summing to 14 s.", "r²SCAN+rVV10 relaxation (4 atoms, 75 k-points, 4 steps): 7 s on 4 vCPUs (AMD EPYC 9R45).", "r²SCAN+rVV10 single point with band energies, 2 runs (4 atoms, 75 k-points): 4 s (bands at 3 k-points) and 14 s (bands at 60 k-points) on 4 vCPUs (Intel Xeon).", "r²SCAN+rVV10+SOC single point with band energies (4 atoms, 75 k-points, bands at 9 k-points): 8 s on 4 vCPUs (Intel Xeon 6975P-C).", "r²SCAN+rVV10+SOC single point with band energies (4 atoms, 75 k-points, with a search for the band edges over many further k-points): 5 s on 16 vCPUs (AMD EPYC).", "Together these used 4.5 vCPU-minutes."]}}